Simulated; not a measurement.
{"property": "migration barrier of a dopant or an impurity", "host": "Al2O3", "host_structure": "θ-phase", "guest": "Ag", "defect": "interstitial Ag", "charge": 1, "unpaired_electrons": 0, "choice_of_charge": "A rough first look in r²SCAN tried the charges +2, +1 and 0. This one was taken as the lowest of those over part of the gap. It needn't be the stable one at a given Fermi level.", "definition": "The highest point of the lowest path that was found on which the guest can travel without end in at least one direction, counted from the defect's lowest form (a form is a relaxed local minimum), at a fixed charge and spin. As for diffusion in equilibrium, the path needn't pass through that form, though a guest that starts there has to get out of it first. The guest may take a host atom's site while that atom stays beside it (within 3.3 Å for the lowest form, unless the path has a lower one, and about 4.7 Å on the way, or 0.3 Å more in the larger cell). It leaves out the energy to form the defect, and any trapping at others.", "method": "Plane-wave PAW DFT in our DFT code, on the host's r²SCAN lattice, with the supercell fixed and all atoms free. Forms were relaxed from many starts and joined by climbing-image elastic bands, in r²SCAN at 420 eV, in 100 sites with one mean-value k-point. The search then went on from its low forms and hops in 240 sites with the Γ point. In all it took 118 relaxations and 91 bands in r²SCAN. r²SCAN's barrier is from single points on the deciding structures, at 520 eV with one mean-value k-point. HSE06's adds to each of those the change from r²SCAN to HSE06 in the 100-site cell, where both relaxed the forms and the bands. HSE06 had no search of its own. The barrier has no spin polarisation. Single points at 420 eV, with the searches' k-points, then tested the lowest form and the highest saddle against r²SCAN's triplet and, if that lay under 2.5 eV above, against a start with opposite spins. Warnings about magnetism can come from those. A charged cell has a uniform background, and no correction, which would nearly cancel in a barrier. There is no zero-point, thermal, spin–orbit or added dispersion term.", "known_errors": "Against measured barriers of interstitials, r²SCAN missed 13 in covalent semiconductors, mostly silicon, by 0.11 eV on average (at worst 0.75 too low); 5 of H, Li and He in TiO₂, SnO₂ and In₂O₃ by 0.42 eV on average (at worst 1.15 too low); and 10 loosely measured ones, most in nitrides, by 0.43 eV on average (at worst 1.15 too low). HSE06 did about as well. None was of a halogen or in HfO₂, ZrO₂ or Al₂O₃, and a measured barrier can include trapping or be along a harder direction. The search can miss a lower form or path. A second one, with other random starts and twice the effort, moved 3 of 97 barriers by over 0.1 eV. VASP, on the same structures, came within 0.02 eV of 18 r²SCAN barriers of closed-shell defects in hosts with a gap, on average, and 0.11 at worst.", "doubts": ["Some of these results are doubtful; see the notes after them."], "migration_barrier_eV": {"r2SCAN": 0.2, "HSE06": 0.29}, "r2SCAN_barrier_is_for_travel": "along [0 1 0]", "directions": {"about": "These are r²SCAN's as relaxed, and those by extent count from form A. Directions and planes are in the conventional cell, and stand for their equivalents, which together may span more dimensions than one path does. All but the lowest had a lighter search, and so are upper bounds.", "r2SCAN_barriers_by_extent_of_travel_eV": {"along [0 1 0]": 0.2, "within the (2 0 1) plane": 2.77, "in all three dimensions": 2.81}}, "path": {"about": "Structures and energies here are r²SCAN's as relaxed, before the final single points, and energies count from form A. A letter stands for all of a form's copies by symmetry, and a hop may be taken either way. Up to five of the lowest forms are listed, with those on the path. Other atoms than those named may lie well off their sites.", "forms": {"A": {"r2SCAN_energy_eV": 0.0, "is": "Ag between the sites. Nearest to the guest are 4 O at 1.99 to 2.25 Å and 2 Al at 2.43 to 2.47 Å."}, "B": {"r2SCAN_energy_eV": 0.19, "is": "Ag between the sites. Nearest to the guest are 2 O at 1.97 to 1.98 Å and 2 Al at 2.42 Å."}, "C": {"r2SCAN_energy_eV": 0.2, "is": "Ag between the sites. Nearest to the guest are 3 O at 1.99 to 2.19 Å and 2 Al at 2.45 to 2.46 Å."}, "D": {"r2SCAN_energy_eV": 0.25, "is": "Ag between the sites. Nearest to the guest are 1 O at 1.97 Å and 3 O at 2.19 to 2.34 Å."}, "E": {"r2SCAN_energy_eV": 0.71, "is": "Ag 0.9 Å from a site of Al, with a displaced Al atom 2.4 Å from it. Nearest to the guest are 3 O at 2.02 to 2.15 Å, 1 Al at 2.42 Å and 1 O at 2.44 Å."}}, "hops": [{"hop": 1, "between": ["C", "B"], "largest_moves": "Ag by 2.1 Å", "r2SCAN_energies_along_it_eV": [0.2, 0.19, 0.19, 0.2, 0.2, 0.19], "is_the_highest": true}], "a_sequence_of_hops_that_repeats": [1, 1], "at_the_highest_saddle": "Nearest to the guest are 3 O at 1.99 to 2.19 Å and 2 Al at 2.45 to 2.46 Å.", "r2SCAN_top_of_the_lowest_path_found_that_passes_through_A_as_relaxed_eV": 0.44}, "r2SCAN_as_relaxed_by_sites_in_the_supercell_eV": {"100": 0.06, "240": 0.2}, "structures": {"about": "The cells are the host's r²SCAN ones. The atoms are those within 4.5 Å of the guest, in Å from it, as r²SCAN relaxed them. The saddle needn't lie beside the lowest form.", "space_group": "C2/m (12)", "conventional_cell_ang": [[11.807, 0.0, 0.0], [0.0, 2.909, 0.0], [-1.365, 0.0, 5.451]], "supercell_ang": [[2.729, 8.728, -10.903], [2.729, -8.728, -10.903], [-13.171, 0.0, 5.451]], "lowest_form": ["Ag 0.00 0.00 0.00", "O 1.49 -0.09 -1.32", "O -0.12 -0.09 2.10", "O -1.66 1.41 0.13", "O -1.61 -1.57 0.14", "Al 2.42 -0.09 0.18", "Al -1.96 -0.10 1.51", "Al -1.88 1.38 -1.63", "Al -1.86 -1.55 -1.61", "O 2.42 1.44 0.96", "O 2.42 -1.62 0.96", "Al 1.41 1.43 -2.36", "O 1.04 2.77 -1.10", "O -0.50 1.35 -2.82", "Al 1.37 2.80 0.64", "Al 1.41 -1.61 -2.36", "O -0.49 -1.52 -2.81", "O 1.04 -2.95 -1.10", "Al 1.36 -2.98 0.64", "O 0.05 2.80 1.86", "O -2.77 -0.09 -1.92", "O 0.06 -2.97 1.87", "Al -0.10 1.34 3.28", "Al -1.80 2.86 1.28", "Al -0.10 -1.52 3.28", "O -2.00 1.42 2.67", "O -2.00 -1.60 2.67", "Al -1.78 -3.03 1.28", "O -3.68 -0.09 0.98", "O 1.49 -0.09 -3.69", "O 3.27 1.40 -1.95", "O 3.27 -1.58 -1.96", "O 1.76 1.37 3.57", "Al -0.37 -0.09 -4.22", "O 4.26 -0.09 0.06", "O 1.76 -1.54 3.57", "O -2.77 2.85 -1.92", "O -0.44 -0.09 4.47"], "highest_saddle": ["Ag 0.00 0.00 0.00", "O -1.94 0.12 0.45", "O 1.39 -1.42 -0.72", "O 1.33 1.58 -0.74", "Al -1.99 0.10 -1.42", "Al 1.69 -1.43 1.07", "Al 1.64 1.60 1.04", "O -0.47 0.09 -2.50", "Al 1.61 0.10 -2.02", "O 0.23 -1.36 2.18", "O 0.20 1.53 2.16", "Al -1.79 -1.41 1.65", "O 2.51 0.10 1.31", "Al -1.78 1.60 1.64", "O -1.36 -2.78 0.45", "O -1.35 2.97 0.45", "O -1.80 0.09 2.94", "O -2.72 -1.44 -1.61", "Al -1.72 -2.83 -1.27", "Al 0.06 0.09 3.56", "O -2.72 1.64 -1.62", "Al -1.72 3.02 -1.27", "O 3.36 0.10 -1.58", "Al 1.47 -2.86 -1.89", "O -0.39 -2.79 -2.47", "O 1.60 -1.34 -3.25", "Al 1.46 3.04 -1.89", "O -0.39 2.98 -2.48", "O 1.59 1.53 -3.25", "O 2.50 -2.91 1.30", "O -3.59 -1.43 1.33", "Al -0.27 -1.36 -3.87", "O 2.49 3.07 1.29", "O -3.59 1.62 1.34", "Al -0.27 1.55 -3.87", "O 1.90 0.09 3.90", "O -1.80 -2.81 2.95", "O 1.11 -4.28 -0.74"]}, "notes_on_the_results": {"doubts": ["The lowest form's or the saddle's largest moves, in the smaller cell and then in HSE06, add up to over 0.8 Å, so HSE06's value is less sure."]}, "warnings_in_any_run_including_those_set_aside": {"cutoff_below_recommended": "The cutoff of 420 eV is below the recommended 500 eV.", "changed_orbitals": "An atom's p, d or f electrons moved to other orbitals or atoms between two SCF runs.", "neb_end_point": "The first end point is at least 0.070 eV higher than another geometry on the same side of the energy maximum, so the barrier from this end point is underestimated.", "barrier_in_doubt": "The path is highest at an end point, so it has no barrier, to the accuracy of force_tolerance."}, "run_times": ["a first look at one charge, with several r²SCAN relaxations side by side, in our DFT code (101 atoms): 258 s on 16 vCPUs (AMD EPYC).", "a stretch of the search, which is many r²SCAN relaxations and elastic bands, in our DFT code, 2 runs (101 to 241 atoms): 1,413 to 5,212 s each on 16 vCPUs (AMD EPYC).", "r²SCAN single point, in our DFT code, 2 runs (101 atoms): 12 to 15 s each on 16 vCPUs (AMD EPYC).", "r²SCAN single point, at the higher cutoff and on the finer mesh, in our DFT code, 4 runs (241 atoms): 29 to 42 s each on 16 vCPUs (AMD EPYC).", "relaxations in r²SCAN and then in HSE06, in our DFT code, 3 runs (101 atoms): 45 to 83 s each on 16 vCPUs (AMD EPYC).", "elastic bands in r²SCAN and then in HSE06, with their ends' relaxations, in our DFT code (101 atoms): 461 s on 16 vCPUs (AMD EPYC).", "HSE06 single point, in our DFT code (101 atoms): 38 s on 16 vCPUs (AMD EPYC).", "r²SCAN single points that test a closed shell against spin-polarised states, in our DFT code, 3 runs (101 to 241 atoms): 37 to 85 s each on 16 vCPUs (AMD EPYC)."]}